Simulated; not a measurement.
{"formula": "Sr11(CN2)2N6", "space_group": "P4_2/mnm", "property": "band gap under pressure", "method": {"name": "r²SCAN, from cells of slightly less and more volume with the shape and atoms relaxed, at 0 K", "program": "dft", "known_error": "In our tests of r²SCAN on nine mostly stiff crystals without moments, the gap's dE/d ln V was on average 1.0 eV from the measured one and its dE/dP 7 meV per GPa, though a soft crystal's error per GPa can be many times that."}, "structure": {"cell": {"a": 15.372, "c": 3.868}, "sites": [["Sr", "2a", 0, 0, 0], ["Sr", "4f", 0.1705, 0.1705, 0], ["Sr", "8i", 0.1185, 0.6118, 0], ["Sr", "8i", 0.2948, 0.4795, 0], ["C", "4g", 0.1813, 0.8187, 0], ["N", "4g", 0.1244, 0.8756, 0], ["N", "4g", 0.2379, 0.7621, 0], ["N", "4g", 0.4087, 0.5913, 0], ["N", "8i", 0.0328, 0.31, 0]], "relaxed_in": "r²SCAN", "starting_structure": "a calculated one from the Materials Project"}, "values": {"gap_slope_with_pressure_meV_per_GPa": 18.8, "gap_slope_with_log_volume_eV": -1.13, "least_direct_gap_slope_with_log_volume_eV": -1.13, "hydrostatic_bulk_modulus_GPa": 59.9}, "ground_state": {"method": "r²SCAN", "program": "dft", "energy_above_hull_meV_per_atom": 0, "band_gap_eV": 0.87, "magnetic_order": "none"}, "notes_on_the_results": {"notes": ["With 2% less and more volume (steps of 0.02 in ln V), and the shape and atoms relaxed, the pressure changes by +1.25 and −1.15 GPa, which is a bulk modulus of 59.9 GPa. Each 1% of volume changes a by 0.36% and c by 0.27%.", "The r²SCAN gap changes by +23 meV when squeezed and by −23 meV when stretched, so dE/d ln V is −1.13 eV and dE/dP is 18.8 meV per GPa.", "The gap stays direct, so the least direct gap has nearly the same slope.", "The remaining notes are on the crystal's structure and ground state.", "At its size, the gap in r²SCAN is typically 20 to 40% too narrow, by our tests, and can be under half the real one."]}, "run_times": {"this_property": ["r²SCAN relaxation in a fixed cell, 5 runs (46 atoms, 40 k-points): from 16 s (1 step) to 52 s (5 steps) on 16 vCPUs (AMD EPYC), summing to 3.0 min.", "r²SCAN single point with band energies, 3 runs (46 atoms, 24 k-points, bands at 18 k-points): 20 to 24 s each on 16 vCPUs (AMD EPYC), summing to 65 s.", "Together these used 66 vCPU-minutes."]}}